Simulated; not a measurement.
{"formula": "MoRhIr2", "space_group": "Ama2", "property": "orbital make-up of the electronic states", "method": {"name": "r²SCAN, with Löwdin's projections of the states", "program": "our DFT code", "known_error": "In our tests on 61 crystals, our DFT code and VASP agreed within 0.05 eV on a centre and 1 point on a share nine times in ten, but another choice of orbitals often changes a share by 10 to 60% of itself, and typically moves a centre by 0.1 eV, or by 0.3 for an early metal's d and 0.7 for a metal's p."}, "notes": ["Our DFT code projects the states on free atoms' orbitals, made orthogonal by Löwdin's method, and our own script averages over energy, so counts and shares are approximate.", "A shell's centre is the mean energy of the middle 80% of its filled states, over all its element's atoms, and its marks are the means around their 10% and 90% points. Its count includes its share of the bonds, so a formally empty shell has one too.", "Energies are from the Fermi level, and states are counted down to −12 eV, or −17 for Mo 4d. A shell may have gaps between its marks, so its centre is a mean and needn't be a level. Weight in a distant band can pull a mark far out, and the centre too.", "Densities of states are of both spins, and are converged to about 5%, except beside narrow peaks and in dips. Those at the Fermi level are averaged over about 0.1 eV, so beside a steep edge they take in its tail.", "The rest of the states lies in shells that aren't named, such as most elements' outer s, or in no orbital, as between the atoms. Most metals' empty p shells aren't projected on, so their neighbours' counts and shares take in part of that weight.", "These states are calculated without spin–orbit coupling, which would split Ir 5d."], "structure": {"cell": {"a": 4.373, "b": 9.513, "c": 5.483}, "sites": [["Mo", "4b", 0.25, 0.1673, 0], ["Rh", "4b", 0.25, 0.4173, 0.2525], ["Ir", "4b", 0.25, 0.1665, 0.502], ["Ir", "4b", 0.25, 0.4176, 0.7524]], "relaxed_in": "r²SCAN", "starting_structure": "a calculated one from the Open Quantum Materials Database"}, "values": {"filled_shells": {"Mo 4d": {"electrons_per_atom": 5.1, "centre_eV": -3.65, "lower_mark_eV": -6.6, "upper_mark_eV": -1.1}, "Rh 4d": {"electrons_per_atom": 8.2, "centre_eV": -3.55, "lower_mark_eV": -6.1, "upper_mark_eV": -1.2}, "Ir 5d": {"electrons_per_atom": 7.8, "centre_eV": -4.02, "lower_mark_eV": -6.6, "upper_mark_eV": -1.4}}, "states_at_the_fermi_level_per_eV_per_atom": 0.63, "mean_states_per_eV_per_atom_in_ranges_from_the_fermi_level": {"−1.5 to 0 eV": 0.65, "−0.3 to 0 eV": 0.56, "0 to 0.3 eV": 0.72, "0 to 1.5 eV": 1.06}, "shares_at_the_fermi_level_percent": {"Ir 5d": 40, "Mo 4d": 27, "Rh 4d": 26, "the rest": 7}, "states_at_the_fermi_level_per_eV_per_atom_of_its_element": {"Mo 4d": 0.69, "Rh 4d": 0.64, "Ir 5d": 0.51}}, "ground_state": {"method": "r²SCAN", "program": "our DFT code", "energy_above_hull_meV_per_atom": 0, "magnetic_order": "none"}, "notes_on_the_results": {"notes": ["Within 1.5 eV of the Fermi level the density of states, per eV and atom and averaged over about 0.1 eV, is highest (1.42) at +0.60 eV. Within 1.5 eV of the Fermi level it is lowest (0.43) at −0.70 eV."]}, "run_times": {"this_property": ["Our DFT code, r²SCAN single point with density of states (8 atoms, 8×8×8 k-mesh, 2,940-point k-mesh for the density of states): 44 s on 16 vCPUs (AMD EPYC)."]}}